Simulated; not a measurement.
{"series": "The ions of MCl(CO)4, in the gas", "what_changes": "the central atom, M", "about": "These values are gathered from the members' own records, and the series may have further members that aren't given here. A pair of members is compared in the methods that have both. The methods disagree on it if two put it in opposite orders, each by more than any stated margin, and it's otherwise too close to tell if one is within that margin. Signs are counted likewise. A percentage is null where the mean size is within the margin. Agreement between methods doesn't show that they're right.", "quantities": [{"quantity": "the vertical ionisation energy, in eV", "methods_and_checks": ["Single points in PySCF, in a triple-zeta basis with diffuse functions (quadruple zeta for CCSD(T)), on ωB97X-D3(BJ) structures, with a shared spin–orbit shift and, unless the value is vertical, zero-point energy. A member may never have been made. The check that follows covers only the members that are marked as within it. On 24 measured vertical ionisation energies of transition metals' compounds (d⁰ and d¹⁰ halides and oxides, metallocenes and two carbonyls), ωB97M-V is off by a mean of 0.22 eV (2.3%), which passes the limit of 5% that was set beforehand, as do its trends."], "members": [{"member": "MoCl(CO)4", "ωB97M-V": 8.36, "PBE0-D3(BJ)": 8.49, "r²SCAN-D4": 8.51, "B2GP-PLYP-D3(BJ)": 8.56}, {"member": "MnCl(CO)4", "note": "The double hybrid lies 0.79 eV outside the other functionals' range for this value. Either side may be wrong, as where one determinant describes a species badly.", "ωB97M-V": 8.9, "PBE0-D3(BJ)": 8.9, "r²SCAN-D4": 9.0, "B2GP-PLYP-D3(BJ)": 9.79}, {"member": "FeCl(CO)4", "ωB97M-V": 8.19, "PBE0-D3(BJ)": 8.44, "r²SCAN-D4": 8.49, "B2GP-PLYP-D3(BJ)": 9.08}, {"member": "RuCl(CO)4", "ωB97M-V": 7.86, "PBE0-D3(BJ)": 7.98, "r²SCAN-D4": 8.0, "B2GP-PLYP-D3(BJ)": 8.0}], "agreement": {"margin": 0.05, "all methods": {"on_each_member's_sign": {"agree": 4, "disagree": 0}, "on_each_pair's_order": {"agree": 5, "disagree": 1}}, "PBE0-D3(BJ) against ωB97M-V": {"on_each_member's_sign": {"agree": 4, "disagree": 0}, "on_each_pair's_order": {"agree": 5, "disagree": 0, "too_close_to_tell": 1}, "mean_difference": 0.125, "mean_absolute_difference_as_percent_of_the_mean_size": 1.5, "mean_absolute_difference_in_changes_between_members_as_percent_of_their_mean_size": 23.1}, "r²SCAN-D4 against ωB97M-V": {"on_each_member's_sign": {"agree": 4, "disagree": 0}, "on_each_pair's_order": {"agree": 5, "disagree": 0, "too_close_to_tell": 1}, "mean_difference": 0.173, "mean_absolute_difference_as_percent_of_the_mean_size": 2.1, "mean_absolute_difference_in_changes_between_members_as_percent_of_their_mean_size": 18.5}, "B2GP-PLYP-D3(BJ) against ωB97M-V": {"on_each_member's_sign": {"agree": 4, "disagree": 0}, "on_each_pair's_order": {"agree": 5, "disagree": 1}, "mean_difference": 0.53, "mean_absolute_difference_as_percent_of_the_mean_size": 6.4, "mean_absolute_difference_in_changes_between_members_as_percent_of_their_mean_size": 89.4}}}, {"quantity": "the adiabatic ionisation energy, in eV", "methods_and_checks": ["Single points in PySCF, in a triple-zeta basis with diffuse functions (quadruple zeta for CCSD(T)), on ωB97X-D3(BJ) structures, with a shared spin–orbit shift and, unless the value is vertical, zero-point energy. A member may never have been made. Each ion has the lowest form that any start reached. Other isomers weren't searched for, and may lie lower. The check that follows covers only the members that are marked as within it. On 23 measured adiabatic ionisation energies of transition metals' compounds (small oxides, carbonyls, Cp compounds and three monofluorides), ωB97M-V is off by a mean of 0.22 eV (2.9%), which passes the limit of 5% that was set beforehand, as do its trends."], "members": [{"member": "MoCl(CO)4", "note": "The methods disagree on the spin of MoCl(CO)4⁺: the triplet is lower in ωB97M-V, by up to 0.02 eV. The relaxed MoCl(CO)4⁺ is taken as the singlet in every method.", "ωB97M-V": 7.94, "PBE0-D3(BJ)": 8.01, "r²SCAN-D4": 8.07, "B2GP-PLYP-D3(BJ)": 8.0}, {"member": "MnCl(CO)4", "note": "ωB97M-V lies 0.57 eV outside the other functionals' range for this value, so the main value is unsure. In smaller compounds of transition metals where it did so, CCSD(T) usually lay towards the others. In r²SCAN-D4 the adiabatic ionisation energy is above the vertical one, by up to 0.28 eV in electronic energy, which a method's own lowest structures and states couldn't give. These are single points on ωB97X-D3(BJ)'s, so at least one of the two values is poor there.", "ωB97M-V": 7.27, "PBE0-D3(BJ)": 7.84, "r²SCAN-D4": 9.1, "B2GP-PLYP-D3(BJ)": 8.47}, {"member": "FeCl(CO)4", "note": "ωB97M-V lies 0.32 eV outside the other functionals' range for this value, so the main value is unsure. In smaller compounds of transition metals where it did so, CCSD(T) usually lay towards the others. The quintet of FeCl(CO)4⁺ lies too close to its singlet to be sure of its spin.", "ωB97M-V": 7.92, "PBE0-D3(BJ)": 8.24, "r²SCAN-D4": 8.4, "B2GP-PLYP-D3(BJ)": 8.94}, {"member": "RuCl(CO)4", "ωB97M-V": 7.52, "PBE0-D3(BJ)": 7.65, "r²SCAN-D4": 7.75, "B2GP-PLYP-D3(BJ)": 7.67}], "agreement": {"margin": 0.05, "all methods": {"on_each_member's_sign": {"agree": 4, "disagree": 0}, "on_each_pair's_order": {"agree": 2, "disagree": 3, "too_close_to_tell": 1}}, "PBE0-D3(BJ) against ωB97M-V": {"on_each_member's_sign": {"agree": 4, "disagree": 0}, "on_each_pair's_order": {"agree": 4, "disagree": 1, "too_close_to_tell": 1}, "mean_difference": 0.273, "mean_absolute_difference_as_percent_of_the_mean_size": 3.6, "mean_absolute_difference_in_changes_between_members_as_percent_of_their_mean_size": 70.1}, "r²SCAN-D4 against ωB97M-V": {"on_each_member's_sign": {"agree": 4, "disagree": 0}, "on_each_pair's_order": {"agree": 2, "disagree": 3, "too_close_to_tell": 1}, "mean_difference": 0.668, "mean_absolute_difference_as_percent_of_the_mean_size": 8.7, "mean_absolute_difference_in_changes_between_members_as_percent_of_their_mean_size": 222.0}, "B2GP-PLYP-D3(BJ) against ωB97M-V": {"on_each_member's_sign": {"agree": 4, "disagree": 0}, "on_each_pair's_order": {"agree": 3, "disagree": 2, "too_close_to_tell": 1}, "mean_difference": 0.608, "mean_absolute_difference_as_percent_of_the_mean_size": 7.9, "mean_absolute_difference_in_changes_between_members_as_percent_of_their_mean_size": 178.0}}}, {"quantity": "the adiabatic electron affinity, in eV", "methods_and_checks": ["Single points in PySCF, in a triple-zeta basis with diffuse functions (quadruple zeta for CCSD(T)), on ωB97X-D3(BJ) structures, with a shared spin–orbit shift and, unless the value is vertical, zero-point energy. A member may never have been made. Each ion has the lowest form that any start reached. Other isomers weren't searched for, and may lie lower. The check that follows covers only the members that are marked as within it. On 36 measured adiabatic electron affinities of transition metals' compounds (mostly oxides and carbonyls, with only two halides), ωB97M-V is off by a mean of 0.20 eV (9.8%), which passes the limit of 12% that was set beforehand, as do its trends."], "members": [{"member": "MoCl(CO)4", "ωB97M-V": 3.23, "PBE0-D3(BJ)": 3.5, "r²SCAN-D4": 3.59, "B2GP-PLYP-D3(BJ)": 3.71}, {"member": "MnCl(CO)4", "note": "In the reference determinant of B2GP-PLYP-D3(BJ), MnCl(CO)4⁻ is a mixture of spins (⟨S²⟩ is 1.36, against 0.75 for a pure doublet), which makes B2GP-PLYP-D3(BJ) less sure.", "ωB97M-V": 2.09, "PBE0-D3(BJ)": 2.42, "r²SCAN-D4": 2.62, "B2GP-PLYP-D3(BJ)": 1.92}, {"member": "FeCl(CO)4", "note": "The double hybrid lies 0.98 eV outside the other functionals' range for this value. Either side may be wrong, as where one determinant describes a species badly.", "ωB97M-V": 2.27, "PBE0-D3(BJ)": 2.48, "r²SCAN-D4": 2.85, "B2GP-PLYP-D3(BJ)": 3.83}, {"member": "RuCl(CO)4", "ωB97M-V": 2.64, "PBE0-D3(BJ)": 2.76, "r²SCAN-D4": 2.89, "B2GP-PLYP-D3(BJ)": 3.04}], "agreement": {"margin": 0.05, "all methods": {"on_each_member's_sign": {"agree": 4, "disagree": 0}, "on_each_pair's_order": {"agree": 4, "disagree": 2}}, "PBE0-D3(BJ) against ωB97M-V": {"on_each_member's_sign": {"agree": 4, "disagree": 0}, "on_each_pair's_order": {"agree": 6, "disagree": 0}, "mean_difference": 0.232, "mean_absolute_difference_as_percent_of_the_mean_size": 9.1, "mean_absolute_difference_in_changes_between_members_as_percent_of_their_mean_size": 18.2}, "r²SCAN-D4 against ωB97M-V": {"on_each_member's_sign": {"agree": 4, "disagree": 0}, "on_each_pair's_order": {"agree": 5, "disagree": 0, "too_close_to_tell": 1}, "mean_difference": 0.43, "mean_absolute_difference_as_percent_of_the_mean_size": 16.8, "mean_absolute_difference_in_changes_between_members_as_percent_of_their_mean_size": 30.6}, "B2GP-PLYP-D3(BJ) against ωB97M-V": {"on_each_member's_sign": {"agree": 4, "disagree": 0}, "on_each_pair's_order": {"agree": 4, "disagree": 2}, "mean_difference": 0.568, "mean_absolute_difference_as_percent_of_the_mean_size": 25.5, "mean_absolute_difference_in_changes_between_members_as_percent_of_their_mean_size": 139.1}}}, {"quantity": "the peak of the total cross section for ionisation by electrons, in Å²", "methods_and_checks": ["The binary-encounter-Bethe (BEB) model, on PySCF's Hartree–Fock orbitals with its threshold moved to DFT's ionisation energy, or on G₀W₀'s levels from ωB97X-D3(BJ). Both have core potentials beyond Ne. On 1 measured peak cross section of a transition metal's compound, BEB on Hartree–Fock's levels is off by 0.30 Å² (2.0%), but that is too few to judge."], "members": [{"member": "MoCl(CO)4", "BEB on Hartree–Fock's levels": 17.5, "BEB on G₀W₀'s levels": 20.9}, {"member": "MnCl(CO)4", "BEB on Hartree–Fock's levels": 15.8, "BEB on G₀W₀'s levels": 18.8}, {"member": "FeCl(CO)4", "BEB on Hartree–Fock's levels": 15.6, "BEB on G₀W₀'s levels": 18.7}, {"member": "RuCl(CO)4", "BEB on Hartree–Fock's levels": 17.4, "BEB on G₀W₀'s levels": 20.8}], "agreement": {"BEB on G₀W₀'s levels against BEB on Hartree–Fock's levels": {"on_each_member's_sign": {"agree": 4, "disagree": 0}, "on_each_pair's_order": {"agree": 6, "disagree": 0}, "mean_difference": 3.23, "mean_absolute_difference_as_percent_of_the_mean_size": 19.5, "mean_absolute_difference_in_changes_between_members_as_percent_of_their_mean_size": 20.5}}}, {"quantity": "the mean static electronic polarisability, in Å³", "methods_and_checks": ["ωB97M-V without its VV10 term, in PySCF, with all electrons in x2c-TZVPPall and diffuse functions. The polarisability is the electronic part alone, from the dipole in small static fields. The check that follows covers only the members that are marked as within it. On 16 measured polarisabilities (of hydrides, halides, three metallocenes and OsO4), ωB97M-V is off by a mean of 0.31 Å³ (3.6%), which passes the limit of 6% that was set beforehand, as do its trends."], "members": [{"member": "MoCl(CO)4", "ωB97M-V": 18.5}, {"member": "MnCl(CO)4", "ωB97M-V": 15.2}, {"member": "FeCl(CO)4", "ωB97M-V": 15.1}, {"member": "RuCl(CO)4", "ωB97M-V": 16.5}]}]}